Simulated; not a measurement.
{"formula": "Mg2GaVO6", "space_group": "R3", "property": "dielectric response", "method": {"name": "r²SCAN perturbation theory, at 0 K", "program": "dft", "known_error": "In our tests against measurements, in r²SCAN, electronic permittivities under 5, in transition metals' compounds, were typically 10% off (4 crystals), and static ones under 20 were 4% off (85, mostly measured at room temperature)."}, "notes": ["The indices and the reflectance, at normal incidence, hold well below the gap and above the vibrations, and the polarisability is by Clausius and Mossotti's relation. A single permittivity is a mean over directions, and the single index and the reflectance follow from the mean electronic permittivity. The principal indices are listed lowest first, and the birefringence is their spread.", "Tensors have x along a and y in the plane of a and b, and a Born tensor is that of the atom at its site's listed position, with a row for each direction of the field. An element's sites are numbered in the structure's order.", "The listed frequencies are harmonic, at Γ and transverse, with each degenerate set given once. Stability away from Γ wasn't calculated.", "The static permittivity is for a cell that keeps its shape, so it leaves out any part from a piezoelectric strain.", "The remaining notes are on the crystal's structure and ground state.", "In our tests on thirteen oxides of pentavalent V, the gap in r²SCAN was from 13% narrower than the measured one to 30% wider, and more often wider."], "caution": "Some of these results are doubtful; see the notes after them.", "values": {"static_permittivity": 19.9, "electronic_permittivity": 4.75, "ionic_permittivity": 15.1, "refractive_index": 2.18, "principal_refractive_indices": [2.13, 2.203, 2.203], "birefringence": 0.072, "reflectance_below_the_gap": 0.138, "electronic_polarisability_Å3_per_formula_unit": 13.2, "static_permittivity_tensor": [[16.0, 0, 0], [0, 16.0, 0], [0, 0, 27.7]], "electronic_permittivity_tensor": [[4.85, 0, 0], [0, 4.85, 0], [0, 0, 4.54]], "born_charges_e": [{"site": "Mg1", "mean": 2.2, "tensor": [[2.09, 0.5, 0], [-0.5, 2.09, 0], [0, 0, 2.43]]}, {"site": "Mg2", "mean": 2.09, "tensor": [[2.38, -0.26, 0], [0.26, 2.38, 0], [0, 0, 1.5]]}, {"site": "Ga", "mean": 3.67, "tensor": [[3.68, -0.83, 0], [0.83, 3.68, 0], [0, 0, 3.66]]}, {"site": "V", "mean": 5.19, "tensor": [[5.7, 0.66, 0], [-0.66, 5.7, 0], [0, 0, 4.16]]}, {"site": "O1", "mean": -2.22, "tensor": [[-2.25, -1.15, 0.65], [-1.04, -2.6, 0.79], [0.72, 0.96, -1.81]]}, {"site": "O2", "mean": -2.17, "tensor": [[-2.6, 0.17, -0.66], [0.11, -1.79, 0.29], [-0.67, 0.31, -2.11]]}], "infrared_active_frequencies_cm-1": [120, 178, 265, 274, 309, 312, 339, 368, 395, 426, 450, 459, 483, 556, 641, 647, 670, 789], "permittivity_that_each_adds": [5.71, 1.71, 1.39, 0.03, 0.05, 0.88, 0.4, 0.43, 0.63, 0.05, 1.01, 0.04, 1.46, 0.09, 0.26, 0.72, 0.24, 0.03], "other_optical_frequencies_cm-1": [], "highest_polar_longitudinal_frequency_cm-1": 825}, "structure": {"cell": {"a": 5.047, "c": 13.56}, "sites": [["Mg", "3a", 0, 0, 0], ["Mg", "3a", 0, 0, 0.4943], ["Ga", "3a", 0, 0, 0.7234], ["V", "3a", 0, 0, 0.21], ["O", "9b", 0.0047, 0.3748, 0.9326], ["O", "9b", 0.0438, 0.682, 0.77]], "relaxed_in": "r²SCAN", "starting_structure": "a calculated one from the Alexandria database"}, "ground_state": {"method": "r²SCAN", "program": "dft", "energy_above_hull_meV_per_atom": 101, "magnetic_order": "none"}, "notes_on_the_results": {"notes": ["The k-mesh may be coarse for the vibrations. It wasn't refined further, since a small error in their forces would change the static permittivity by under 4%.", "Of the 15.1 that the ions add to the mean permittivity, 5.71 comes from the vibration at 120 cm⁻¹ (kinetic energy 63% Ga and 30% O), 1.71 from that at 178 cm⁻¹ (51% O, 33% Ga and 14% V) and 1.46 from that at 483 cm⁻¹ (81% O and 16% Mg). The polar vibrations' mean frequency, weighted by what each adds and taken over inverse squares, is 173 cm⁻¹.", "The lowest optical vibration's kinetic energy is 63% Ga and 30% O, and the highest one's 95% O.", "The stiffness against its softest strain is too small, or too uncertain, to tell whether the structure is mechanically stable."]}, "run_times": {"this_property": ["r²SCAN DFPT Γ-point phonons, permittivity and Born charges with their ground state (10 atoms, 162 k-points, further k-points of its own for the field's response): 33 s on 16 vCPUs (Intel Xeon)."]}}